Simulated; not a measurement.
{"formula": "Li2Ag2HgF6", "space_group": "C2/m", "property": "spin–orbit splittings at the band edges", "method": {"name": "r²SCAN with spin–orbit coupling", "program": "dft", "known_error": "In our tests on 11 semiconductors with no atom heavier than tellurium, r²SCAN's split-off energies were typically 5% under the measured ones (in Carrier and Wei, arXiv:cond-mat/0403409), while its gaps are usually too narrow, and its spin splittings have had only one test against measurement (Sakano et al., arXiv:1205.3005)."}, "notes": ["The bands, and so the gap, were made self-consistent with spin–orbit coupling, with no atom moved.", "The crystal has an inversion, which with time reversal keeps every level twofold, so no band's spins are split.", "Coordinates of k are in the reciprocal axes of the conventional cell.", "The remaining notes are on the crystal's structure and ground state.", "r²SCAN puts Cu's and Ag's filled d levels too high, so such a compound's gap is typically 1 to 2 eV too narrow, and can close."], "values": {"r²SCAN_gap_without_the_coupling_eV": 1.16, "r²SCAN_gap_with_the_coupling_eV": 1.1, "valence_top_at": "zone-boundary point k = (0.5, 0.5, −0.5)", "conduction_bottom_at": "Γ", "valence_spin_splitting_meV": 0, "valence_spin_splitting_coefficient_α_eV_Å": 0, "conduction_spin_splitting_meV": 0, "conduction_spin_splitting_coefficient_α_eV_Å": 0}, "structure": {"cell": {"a": 5.417, "b": 9.38, "c": 6.03, "beta": 109.15}, "sites": [["Li", "4g", 0, 0.3355, 0], ["Ag", "4h", 0, 0.1607, 0.5], ["Hg", "2a", 0, 0, 0], ["F", "4i", 0.2968, 0, 0.7989], ["F", "8j", 0.2424, 0.1894, 0.1975]], "relaxed_in": "r²SCAN", "starting_structure": "a calculated one from the Alexandria database"}, "ground_state": {"method": "r²SCAN", "program": "dft", "energy_above_hull_meV_per_atom": 68, "magnetic_order": "none"}, "notes_on_the_results": {"notes": ["Without the coupling, neither edge is a threefold level that lies clear of the other bands, so no split-off energy is given."]}, "run_times": {"this_property": ["r²SCAN+SOC single point with band energies (11 atoms, 63 k-points, with a search for the band edges over many further k-points): 16 s on 16 vCPUs (Intel Xeon)."]}}